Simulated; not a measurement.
{"formula": "Tl2SrNpS4", "space_group": "P2/m", "property": "orbital make-up of the electronic states", "method": {"name": "r²SCAN+rVV10, with Löwdin's projections of the states", "program": "our DFT code", "known_error": "In our tests on 61 crystals, our DFT code and VASP agreed within 0.05 eV on a centre and 1 point on a share nine times in ten, but another choice of orbitals often changes a share by 10 to 60% of itself, and typically moves a centre by 0.1 eV, or by 0.3 for an early metal's d and 0.7 for a metal's p."}, "notes": ["Our DFT code projects the states on free atoms' orbitals, made orthogonal by Löwdin's method, and our own script averages over energy, so counts and shares are approximate.", "A shell's centre is the mean energy of the middle 80% of its filled states, over all its element's atoms, and its marks are the means around their 10% and 90% points. Its count includes its share of the bonds, so a formally empty shell has one too.", "Energies are from the valence-band top, and states are counted down to −12 eV, or −17 for Tl 6s, Tl 6p, Np 6d and S 3p. A shell may have gaps between its marks, so its centre is a mean and needn't be a level. Weight in a distant band can pull a mark far out, and the centre too.", "In reality the 5f states of Np are much changed by spin–orbit coupling and by correlation, which are left out, so their figures are only a rough guide.", "The shares of the highest filled and the lowest empty state are means over any states that are degenerate with them. Those within 0.3 eV can differ, since a flatter band nearby can outweigh that state.", "The rest of the states lies in shells that aren't named, such as most elements' outer s, or in no orbital, as between the atoms. Most metals' empty p shells aren't projected on, so their neighbours' counts and shares take in part of that weight.", "The empty d shell of Sr is projected on for the shares, and not for the counts.", "The d shells of Sr and Np are wide enough to take in part of the neighbours' states, so their weight in the filled states can be too high.", "These states are calculated without spin–orbit coupling, which would split Tl 6p.", "The remaining notes are on the crystal's structure and ground state.", "A partly filled 5f shell has several states in r²SCAN, and a calculation can end in one that is up to 0.1 eV per atom above the lowest, with another gap and another ranking of the magnetic orders.", "The ground state's moments on neptunium are the spins alone, without the orbital moments that spin–orbit coupling brings. The real moments on neptunium, and their order, may be quite different, or they may vanish.", "r²SCAN puts the filled 5f levels of neptunium too high and the empty ones too low, so the real gap may be much wider than r²SCAN's.", "r²SCAN+rVV10 can choose the wrong magnetic order, or give one to a crystal that really has none."], "structure": {"cell": {"a": 7.21, "b": 4.143, "c": 7.751, "beta": 107.84}, "sites": [["Tl", "1a", 0, 0, 0], ["Tl", "1e", 0.5, 0.5, 0], ["Sr", "1f", 0, 0.5, 0.5], ["Np", "1g", 0.5, 0, 0.5], ["S", "2m", 0.2654, 0, 0.7061], ["S", "2n", 0.2863, 0.5, 0.2972]], "relaxed_in": "r²SCAN+rVV10", "starting_structure": "a calculated one from the Alexandria database"}, "values": {"filled_shells": {"Tl 6s": {"electrons_per_atom": 1.9, "centre_eV": -4.48, "lower_mark_eV": -6.0, "upper_mark_eV": -1.0}, "Tl 6p": {"electrons_per_atom": 0.9, "centre_eV": null, "lower_mark_eV": null, "upper_mark_eV": -1.8}, "Np 6d": {"electrons_per_atom": 2.3, "centre_eV": null, "lower_mark_eV": null, "upper_mark_eV": -1.6}, "Np 5f": {"electrons_per_atom": 3.9, "centre_eV": -1.12, "lower_mark_eV": -2.3, "upper_mark_eV": -0.5}, "S 3p": {"electrons_per_atom": 4.7, "centre_eV": -2.3, "lower_mark_eV": -3.9, "upper_mark_eV": -1.2}}, "shares_within_0.3_eV_of_the_valence_band_top_percent": {"S 3p": 52, "Np 5f": 24, "Tl 6s": 18, "Sr 4d": 1, "Tl 6p": 1, "Np 6d": 1, "the rest": 3}, "shares_within_0.3_eV_of_the_conduction_band_bottom_percent": {"Np 5f": 80, "S 3p": 9, "Tl 6p": 3, "Sr 4d": 3, "Np 6d": 2, "Tl 6s": 1, "the rest": 2}, "shares_of_the_highest_filled_state_percent": {"S 3p": 58, "Tl 6s": 20, "Np 5f": 19, "the rest": 3}, "shares_of_the_lowest_empty_state_percent": {"Np 5f": 79, "Sr 4d": 9, "S 3p": 5, "Tl 6p": 4, "Tl 6s": 1, "the rest": 2}}, "ground_state": {"method": "r²SCAN+rVV10", "program": "our DFT code", "energy_above_hull_meV_per_atom": 34, "magnetic_order": "antiferromagnetic"}, "notes_on_the_results": {"notes": ["Part of Tl 6p lies far down, among the s bands, which pull its lower mark down to −12.1 eV, and can pull its centre too, which comes out at −4.39 eV, so neither is given as a value.", "Part of Np 6d lies far down, among the s bands, which pull its lower mark down to −12.3 eV, and can pull its centre too, which comes out at −4.43 eV, so neither is given as a value."]}, "run_times": {"this_property": ["Our DFT code, r²SCAN+rVV10 single point with density of states, 2 runs (16 atoms, 84 k-points, 448-point k-mesh for the density of states, spin-polarised): 3.0 to 3.5 min each on 16 vCPUs (Intel Xeon).", "Of these, the runs added for the analysis of the shells (methods run: r²SCAN+rVV10) used 57 vCPU-minutes.", "Of these, the runs added for the analysis of the band edges (methods run: r²SCAN+rVV10) used 48 vCPU-minutes.", "A calculation may also rest on runs that weren't added for it."]}}